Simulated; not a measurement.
{"formula": "CuNiInF6", "space_group": "P-31c", "property": "plasma frequency and Fermi velocity", "method": {"name": "r²SCAN+U (U = 2.4 eV on Ni)", "program": "The DFT code and BoltzTraP2 26.3.1", "known_error": "In our tests on 28 metals, its plasma frequencies missed the measured ones by 13% in the median and were mostly too high, most of all in the magnets Fe and FeSn, at 1.7 and 2.6 times the measured."}, "notes": ["BoltzTraP2 interpolated the bands from 824 irreducible k-points. The sums over the Fermi surface are at 300 K, without spin–orbit coupling. The plasma frequency is Drude's, unscreened. All electrons are taken to have one mean free path λ, which isn't calculated. Correlations that make electrons heavier are left out.", "These figures depend on the U, and this method can leave a real Mott insulator metallic.", "These are the figures of the magnetic order that is given, and can change much with that order.", "The remaining notes are on the crystal's structure and ground state.", "r²SCAN+U can choose the wrong magnetic order, or give one to a crystal that really has none."], "caution": "Some of these results are doubtful; see the notes after them.", "values": {"plasma_frequency_eV": 0.75, "rms_fermi_velocity_1e5_m_per_s": 1.5, "resistivity_times_mean_free_path_1e-16_ohm_m2": 258, "lowest_plasma_frequency_eV": 0.73, "highest_plasma_frequency_eV": 0.76, "resistivity_times_mean_free_path_along_best_axis_1e-16_ohm_m2": 244, "resistivity_times_mean_free_path_along_worst_axis_1e-16_ohm_m2": 266}, "structure": {"cell": {"a": 5.399, "c": 9.032}, "sites": [["Cu", "2b", 0, 0, 0], ["Ni", "2c", "1/3", "2/3", 0.25], ["In", "2d", "2/3", "1/3", 0.25], ["F", "12i", 0.0114, 0.3552, 0.1313]], "relaxed_in": "r²SCAN+U (U = 2.4 eV on Ni)", "starting_structure": "a calculated one from the Alexandria database"}, "ground_state": {"method": "r²SCAN+U", "program": "dft", "energy_above_hull_meV_per_atom": 136, "magnetic_order": "antiferromagnetic", "kind_of_order_is_decided_in_this_method": false}, "notes_on_the_results": {"notes": ["The plasma frequency is 0.76 eV in the ab plane and 0.73 along c, with a root mean square of 0.75. On their own k-mesh, these sums have 0.12 states per eV and atom at the Fermi level.", "The resistivity times λ is 266 × 10⁻¹⁶ Ω m² in the ab plane and 244 along c, with a harmonic mean of 258.", "In this method it has few carriers, whose number rests on a slight overlap of the bands, so these figures are only rough.", "The remaining notes are on the crystal's structure and ground state.", "The magnetic order is undecided, since the lowest states are too close to rank with confidence.", "The crystal comes out as a metal with its U, which suits insulators: a U favours moments, and an order of charges or orbitals that would open a gap can be missed."]}, "run_times": {"this_property": ["r²SCAN+U single point with band energies, 7 runs (18 atoms, 486 k-points, spin-polarised): from 31 s (bands at 50 k-points) to 2.1 min (bands at 824 k-points) on 16 vCPUs (AMD EPYC), summing to 9.7 min.", "BoltzTraP2, band interpolation and Boltzmann transport, 4 runs (18 atoms): from 6 s (10 bands, 50 irreducible k-points) to 12 s (10 bands, 824 irreducible k-points) on 4 vCPUs (AMD EPYC), summing to 34 s.", "Together these used 2.6 vCPU-hours."]}}